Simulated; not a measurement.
{"formula": "Sc6FeRh5", "space_group": "Immm", "property": "Bader charges", "method": {"name": "r²SCAN, with Bader's analysis of the density", "program": "our DFT code", "known_error": "In our tests on over 100 crystals, our DFT code's and VASP's mean charges of an element differed by 0.01 e in the median, and by about 0.3 e at most, in perchlorates, where our DFT code's match a calculation with all the electrons."}, "notes": ["Sites are numbered by element in the order of the structure's list, and are given only where an element's atoms differ by 0.05 e or more.", "A Bader charge is not an oxidation state: in a salt it's usually smaller, and in an alloy it also counts how the atoms share the space.", "Our own script averages the atoms' charges, and gives any maximum of the density on a bond between two like atoms of a non-metal or metalloid to those atoms.", "Electrons between the atoms, as in an electride, count as an atom's unless the density has a maximum there.", "The remaining notes are on the crystal's structure and ground state.", "r²SCAN puts the magnetic metals Cr, Fe and Co too low in energy beside many of their compounds, so one that has been made can seem unstable, most of all where that element is among its competing phases.", "r²SCAN can give a metal moments that are too large, or that the real one lacks, and can choose the wrong order."], "structure": {"cell": {"a": 4.516, "b": 6.397, "c": 13.543}, "sites": [["Sc", "4g", 0, 0.2452, 0], ["Sc", "8l", 0, 0.2525, 0.3357], ["Fe", "2b", 0, 0.5, 0.5], ["Rh", "2c", 0.5, 0.5, 0], ["Rh", "4i", 0, 0, 0.1672], ["Rh", "4j", 0.5, 0, 0.3329]], "relaxed_in": "r²SCAN", "starting_structure": "a calculated one from the Alexandria database"}, "values": {"mean_charges_e": {"Sc": 1.53, "Fe": -1.08, "Rh": -1.63}, "charges_of_unlike_sites_e": {"Rh1": -1.71, "Rh2": -1.69, "Rh3": -1.52}, "mean_basin_volumes_Å3": {"Sc": 10.2, "Fe": 18.8, "Rh": 23.2}}, "ground_state": {"method": "r²SCAN", "program": "our DFT code", "energy_above_hull_meV_per_atom": 47, "magnetic_order": "antiferromagnetic"}, "run_times": {"this_property": ["Our DFT code, r²SCAN single point with Bader charges (24 atoms, 256 k-points, spin-polarised): 97 s on 16 vCPUs (AMD EPYC)."]}}